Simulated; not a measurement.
{"formula": "Ga2S3", "space_group": "Cc", "property": "point defect", "of": {"defect": "Sn on Ga's site", "site": ["Ga", "4a", 0, 0.0663, 0]}, "method": {"name": "DD-RSH-CAM supercell at one k-point, with the atoms held where r²SCAN left them after a search in PBEsol, and corrected for its size", "program": "VASP 6.6.1, with our DFT code for the band gap and the permittivities, and pydefect 0.10.1 for the correction", "known_error": "Seventeen donors' levels were 0.19 eV from measured ones on average, but the six deeper than 0.1 eV were 0.4 off and the worst 1.7."}, "notes": ["Only the nearest neighbours are listed, so longer bonds may be left out.", "The remaining notes are on the crystal's structure and ground state.", "The gap in r²SCAN is typically 20 to 30% too narrow, by our tests."], "caution": "Some of these results are doubtful; see the notes after them.", "structure": {"cell": {"a": 11.254, "b": 6.459, "c": 7.059, "beta": 121.07}, "sites": [["Ga", "4a", 0, 0.0663, 0], ["Ga", "4a", 0.159, 0.4024, 0.4902], ["S", "4a", 0.0304, 0.4128, 0.1076], ["S", "4a", 0.202, 0.0894, 0.6343], ["S", "4a", 0.3631, 0.4129, 0.117]], "relaxed_in": "r²SCAN", "starting_structure": "a measured one from the Crystallography Open Database"}, "values": {"host_band_gap_eV": 3.52, "stable_charges": [1, 0, -1], "transition_levels": [{"charges": "+1/0", "above_valence_band_eV": 2.24, "below_conduction_band_eV": 1.29}, {"charges": "0/-1", "above_valence_band_eV": 2.33, "below_conduction_band_eV": 1.19}]}, "ground_state": {"method": "r²SCAN", "program": "our DFT code", "energy_above_hull_meV_per_atom": 0, "magnetic_order": "none"}, "notes_on_the_results": {"notes": ["Charges from +1 to −1 were calculated, in a supercell of 50 atoms whose images lie 9.7 Å apart. There, at one mean-value k-point, away from Γ, VASP relaxed ten defect structures with PBEsol, and then, with r²SCAN, the best at each charge that the defect held. A relaxation stops, often at its first step in the second functional, once it is predicted to gain under 4 meV more in the first or 8 meV in the second, and that gain is counted. One that runs out of steps may have up to 50 meV left. The size correction (after Kumagai and Oba) uses a static permittivity of 7.8 to 11.7 by axis. Of two sites it is on the one that is lowest at a charge of +1, by 0.05 eV in PBEsol. Its other charges were started only there, and on another site its levels may differ.", "VASP then ran DD-RSH-CAM on three of the defect's structures and on the perfect cell, with the atoms held. Those are the states that were stable in r²SCAN or might become so, and the hybrid hasn't tested any other charge. The valence-band top is the perfect cell's highest level, moved by r²SCAN's step from its k-point to the true top, and the gap of 3.5 eV is DD-RSH-CAM's by our DFT code. DD-RSH-CAM's share of exact exchange falls from 100% at short range to 18% at long range, which is the inverse of the crystal's electronic permittivity, and is half way between at 0.4 Å.", "As the Fermi level rises through the gap, the defect's charge goes from +1 to 0, then −1. (+1/0) lies 2.24 eV above the valence-band top and 1.29 eV below the conduction-band bottom. (0/−1) lies 2.33 eV above the valence-band top and 1.19 eV below the conduction-band bottom.", "Counting from the valence-band top, the study from r²SCAN's energies, in HSE06's gap of 2.9 eV, has (+1/0) at 1.75 eV; (0/−1) at 1.94 eV. That puts (+1/0) 1.20 eV and (0/−1) 1.01 eV below HSE06's conduction-band bottom.", "At a charge of +1, it has 4 S at 2.34 to 2.46 Å, where Ga had 4 S at 2.20 to 2.33 Å. At a charge of 0, with one unpaired electron and 83% of the atoms' spin on one Sn and three S, it has 4 S at 2.46 to 2.73 Å, where Ga had 4 S at 2.20 to 2.33 Å, and lies 0.4 Å off the site. At a charge of −1, it has 5 S at 2.55 to 3.08 Å, where Ga had 4 S at 2.20 to 2.33 Å, and lies 0.4 Å off the site.", "The charge 0 is stable by only 0.04 eV, which is within this method's error, so it may not be stable at all."]}, "run_times": {"this_property": ["Our DFT code, r²SCAN DFPT permittivity and Born charges with their ground state (10 atoms, 72 k-points, further k-points of its own for the field's response): 23 s on 16 vCPUs (AMD EPYC).", "Our DFT code, RPA@r²SCAN dielectric matrix at one q-point with its ground state (10 atoms, 4 k-points, 917 empty bands, 150 eV screening cutoff): 17 s on 16 vCPUs (AMD EPYC).", "Our DFT code, DD-RSH-CAM single point (10 atoms, 48 k-points): 87 s on 16 vCPUs (Intel Xeon).", "Our DFT code, DD-RSH-CAM's screened stand-in single point with band energies (10 atoms, 48 k-points, bands at 3 k-points): 78 s on 16 vCPUs (AMD EPYC).", "Our DFT code, r²SCAN single point (10 atoms, 48 k-points): 10 s on 4 vCPUs (AMD EPYC).", "Our DFT code, HSE06 single point with band energies (10 atoms, 48 k-points, bands at 3 k-points): 65 s on 16 vCPUs (AMD EPYC).", "Our DFT code, r²SCAN single point with band energies (10 atoms, 100 k-points, bands at 4 k-points): 10 s on 4 vCPUs (AMD EPYC).", "Our DFT code, r²SCAN DFPT Γ-point phonons, permittivity and Born charges with their ground state (10 atoms, 72 k-points, further k-points of its own for the field's response): 42 s on 16 vCPUs (AMD EPYC).", "pydefect, finite-size charge corrections, 11 runs: 2 to 3 s each on 4 vCPUs, summing to 25 s.", "Its runs, timed or not, include those on the perfect crystal, and the semilocal search for the defect's structures."]}}